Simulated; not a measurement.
{"formula": "TiSnSe2", "space_group": "R-3m", "property": "band gap", "method": {"name": "HSE06, without phonons or spin–orbit coupling", "program": "dft", "known_error": "In our tests HSE06 left no gap in two magnets that are measured to have one of about 1 eV or more."}, "notes": ["The calculation keeps the crystal's symmetry, so it could miss a gap that needs orbitals or charges to order, or atoms to pair.", "The remaining notes are on the crystal's structure and ground state.", "Without a U, r²SCAN can turn an insulating sulfide or selenide with moments into a metal, as r²SCAN did GaV₄S₈ in our tests, though most such metals had no gap in HSE06 either."], "caution": "The crystal's structure or ground state is in some doubt; see the notes after the results.", "structure": {"cell": {"a": 3.531, "c": 26.896}, "sites": [["Ti", "3a", 0, 0, 0], ["Sn", "3b", 0, 0, 0.5], ["Se", "6c", 0, 0, 0.3905]], "relaxed_in": "r²SCAN", "starting_structure": "a calculated one from the Alexandria database"}, "values": {"band_gap_eV": 0.0, "sizes_of_the_largest_moments_within_atomic_spheres_μB": {"Ti": 0.49}}, "ground_state": {"method": "r²SCAN", "program": "dft", "energy_above_hull_meV_per_atom": 71, "band_gap_eV": 0.0, "band_gap_with_spin_orbit_eV": 0.0, "magnetic_order": "antiferromagnetic", "kind_of_order_is_decided_in_this_method": false}, "notes_on_the_results": {"notes": ["The remaining notes are on the crystal's structure and ground state.", "The magnetic order is undecided, since the lowest states are too close to rank with confidence. DFT often gives a metal weak moments that the real one lacks, so this one's may not be real."]}, "run_times": {"this_property": ["HSE06 single point with band energies, 2 runs (8 atoms, 100 k-points, bands at 6 k-points, spin-polarised): 45 to 49 s each on 16 vCPUs (AMD EPYC).", "PBEsol+U single point, 6 runs (8 atoms, 16 k-points, spin-polarised): 9 to 48 s each on 4 vCPUs (AMD EPYC), summing to 2.4 min.", "PBEsol+U search for the lowest filling of the orbitals (8 atoms, 16 k-points, spin-polarised, light settings): 2.8 min on 4 vCPUs (AMD EPYC).", "PBEsol+U single point, 2 runs (8 atoms, 16 k-points, spin-polarised): 8 to 10 s each on 4 vCPUs (AMD EPYC).", "Together these used 47 vCPU-minutes."]}}